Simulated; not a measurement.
{"formula": "VCrFeSi", "space_group": "F-43m", "property": "relaxed structure and formation energy", "method": {"name": "r²SCAN", "program": "dft", "known_error": "On magnetic metals in our tests, it missed measured formation enthalpies by 0.08 eV per atom and volumes by 2% on average. Its competing phases and elements may have used any of our builds. Put on one zero, their energies agreed within 0.13 meV per atom in nine of ten, but about one magnetic run in fifty ended in another state."}, "notes": ["A learned potential took the relaxation's first steps, and DFT finished it. No distortion of lower symmetry was looked for, except any that an order of spins or orbitals brings, so the crystal may be unstable against one.", "The hull is built from a list of measured and predicted phases of these elements, in the same method. Most of those were relaxed by a learned potential and then loosely by DFT, which in a few left the potential's cell as it was.", "In our tests the cohesive energies of 22 transition metals missed by 0.4 eV per atom on average, and a compound carries its elements' errors in proportion.", "The states at the Fermi level are averaged over about 0.1 eV.", "Our list of phases has no other structure of this formula, so none was compared.", "r²SCAN puts the magnetic metals Cr, Fe and Co too low in energy beside many of their compounds, so one that has been made can seem unstable, most of all where that element is among its competing phases. In our tests, the formation energies of CoSb, Co₂P, Zr₂Co, HfCo₂, FeGe, FeSi and Cr₃Si lay about 0.1 to 0.2 eV per atom above measured ones, but those of Pt's alloys with Cr or Fe (CrPt₃, FePt, FePt₃ and Fe₃Pt) lay about as far below.", "r²SCAN can give a metal moments that are too large, or that the real one lacks, and can choose the wrong order."], "structure": {"cell": {"a": 5.663}, "sites": [["V", "4a", 0, 0, 0], ["Cr", "4c", 0.25, 0.25, 0.25], ["Fe", "4d", 0.75, 0.75, 0.75], ["Si", "4b", 0.5, 0.5, 0.5]], "relaxed_in": "r²SCAN", "before_relaxation": {"source": "a calculated one from the Open Quantum Materials Database", "space_group": "F-43m", "cell": {"a": 5.675}, "sites": [["V", "4a", 0, 0, 0], ["Cr", "4c", 0.25, 0.25, 0.25], ["Fe", "4d", 0.75, 0.75, 0.75], ["Si", "4b", 0.5, 0.5, 0.5]]}}, "values": {"formation_energy_eV_per_atom": -0.278, "energy_above_hull_meV_per_atom": 77, "cohesive_energy_eV_per_atom": 4.65, "band_gap_eV": 0.0, "states_at_fermi_level_per_eV_per_atom": 0.51, "unenhanced_sommerfeld_coefficient_mJ_per_K2_per_mol_of_atoms": 1.2, "density_g_per_cm3": 6.83, "volume_Å3_per_atom": 11.35, "magnetic_order": "ferrimagnetic", "kind_of_order_is_decided_in_this_method": true, "net_moment_μB_per_formula_unit": 1.0, "dimensions_of_bonding": 3, "is_polar": false, "nearest_neighbours_Å": {"Cr–Si": 2.45, "V–Cr": 2.45, "V–Fe": 2.45}, "neighbours": {"V": "4 Cr at 2.45 Å, 4 Fe at 2.45 Å and 6 Si at 2.83 Å", "Cr": "4 V at 2.45 Å, 4 Si at 2.45 Å and 6 Fe at 2.83 Å", "Fe": "4 V at 2.45 Å, 4 Si at 2.45 Å and 6 Cr at 2.83 Å", "Si": "4 Cr at 2.45 Å, 4 Fe at 2.45 Å and 6 V at 2.83 Å"}, "lowest_mixture_of_other_formulas": [{"formula": "VCr2Si", "space_group": "Fm-3m", "share_of_atoms": 0.5, "formation_energy_eV_per_atom": -0.346, "structure_is_by_analogy": true}, {"formula": "Fe2VSi", "space_group": "Fm-3m", "share_of_atoms": 0.5, "formation_energy_eV_per_atom": -0.363, "structure_is_from": "the Materials Project"}], "energy_above_that_mixture_meV_per_atom": 77}, "notes_on_the_results": {"notes": ["The formation energy is relative to bcc V, antiferromagnetic bcc Cr, ferromagnetic bcc Fe and diamond Si."]}, "run_times": {"relaxation_and_ground_state": ["The learned potential PET-OMat, first guess at the structure, which DFT may not use (4 atoms): 14 s on 4 vCPUs (Intel Xeon).", "r²SCAN single point, 2 runs (4 atoms, spin-polarised): 5 s (6×6×6 k-mesh) and 12 s (1,024 k-points, light settings) on 4 vCPUs (AMD EPYC).", "r²SCAN relaxation, 2 runs (4 atoms, 9×9×9 k-mesh, spin-polarised): 6 s (4 steps) and 17 s (6 steps) on 4 vCPUs (AMD EPYC).", "r²SCAN relaxation, 2 runs (4 atoms, 17×17×17 k-mesh, spin-polarised, 4 steps): 10 to 12 s each on 16 vCPUs.", "r²SCAN single point, 15 runs (light settings): from 3 s (4 atoms, 1,024 k-points) to 20 s (8 atoms, 512 k-points, spin-polarised) on 4 vCPUs (AMD EPYC), summing to 2.5 min.", "r²SCAN single point with band energies, 2 runs (4 atoms, 17×17×17 k-mesh, spin-polarised): 20 s (bands at 5 k-points) and 25 s (bands at 145 k-points) on 4 vCPUs (AMD EPYC).", "Together these used 22 vCPU-minutes."]}}